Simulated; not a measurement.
{"formula": "Cs2Ba3Cu2Sb2S10", "space_group": "C2/m", "property": "point defect", "of": {"defect": "As on S's site", "site": ["S", "8j", 0.063, 0.1448, 0.7359]}, "method": {"name": "DD-RSH-CAM supercell at one k-point, with the atoms held where r²SCAN+rVV10 left them after a search in PBEsol, and corrected for its size", "program": "VASP 6.6.1, with our DFT code for the band gap and the permittivities, and pydefect 0.10.1 for the correction", "known_error": "Four deep acceptors' levels were 0.4 to 1.2 eV deeper than measured."}, "notes": ["Charges from +1 to −3 were calculated, in a supercell of 57 atoms whose images lie 9.9 Å apart. There, at one mean-value k-point, away from Γ, VASP relaxed 21 defect structures with PBEsol, and then, with r²SCAN+rVV10, the best at each charge that the defect held. A relaxation stops, often at its first step in the second functional, once it is predicted to gain under 4 meV more in the first or 8 meV in the second, and that gain is counted. One that runs out of steps may have up to 50 meV left. The size correction (after Kumagai and Oba) uses a static permittivity of 10.0 to 14.6 by axis. Of three sites it is on the one that is lowest at a charge of −1, by 0.20 and 0.88 eV in PBEsol. Its other charges were started only there, and on another site its levels may differ.", "Each charge's spin was chosen at a k-point that splits degenerate levels, and in PBEsol unless another came close there, so a higher one may be the true one. Only the nearest neighbours are listed, so longer bonds may be left out.", "The remaining notes are on the crystal's structure and ground state.", "r²SCAN+rVV10 puts Cu's and Ag's filled d levels too high, so such a compound's gap is typically 0.6 to 1.1 eV too narrow, and can close."], "caution": "Some of these results are doubtful; see the notes after them.", "values": {"host_band_gap_eV": 3.09, "stable_charges": null, "transition_levels": [{"charges": "+1/0", "above_valence_band_eV": 0.97, "below_conduction_band_eV": 2.12}, {"charges": "0/-1", "above_valence_band_eV": 1.72, "below_conduction_band_eV": 1.37}, {"charges": "-1/-3", "above_valence_band_eV": null, "below_conduction_band_eV": null}]}, "structure": {"cell": {"a": 16.109, "b": 7.41, "c": 9.362, "beta": 116.67}, "sites": [["Cs", "4i", 0.2888, 0, 0.0665], ["Ba", "2a", 0, 0, 0], ["Ba", "4i", 0.1655, 0, 0.5117], ["Cu", "4h", 0, 0.2923, 0.5], ["Sb", "4i", 0.4336, 0, 0.7772], ["S", "4i", 0.3844, 0, 0.4906], ["S", "8j", 0.063, 0.1448, 0.7359], ["S", "8j", 0.1677, 0.2554, 0.2267]], "relaxed_in": "r²SCAN+rVV10", "starting_structure": "a calculated one from the Open Quantum Materials Database"}, "ground_state": {"method": "r²SCAN+rVV10", "program": "our DFT code", "energy_above_hull_meV_per_atom": 0, "magnetic_order": "none"}, "notes_on_the_results": {"notes": ["VASP then ran DD-RSH-CAM on five of the defect's structures and on the perfect cell, with the atoms held. Those are the states that were stable in r²SCAN or might become so, and the hybrid hasn't tested any other charge. The valence-band top is the perfect cell's highest level, moved by r²SCAN's step from its k-point to the true top, and the gap of 3.1 eV is DD-RSH-CAM's by our DFT code. These values leave out spin–orbit coupling, which hardly changes the ground state's gap. DD-RSH-CAM's share of exact exchange falls from 100% at short range to 18% at long range, which is the inverse of the crystal's electronic permittivity, and is half way between at 0.4 Å. In our tests DD-RSH-CAM gives Cu₂O its measured gap, but makes those of CuCl, CuBr and CuI 0.5 to 0.8 eV too wide.", "The study in r²SCAN has these doubts. At a charge of −3, but for the move of the conduction-band bottom to HSE06's, electrons are bound hardly more deeply than in the perfect crystal, if at all, and may lie on the host. So that charge isn't counted. Whether a charge more negative than −1 is stable isn't known, since that turns on an energy that this method can't give. The hybrid ran only on its structures, so a level beside a charge of −3 isn't settled here either.", "As the Fermi level rises through the gap, the defect's charge seems to go from +1 to 0, then −1, then −3. (+1/0) lies 0.97 eV above the valence-band top and 2.12 eV below the conduction-band bottom. (0/−1) lies 1.72 eV above the valence-band top and 1.37 eV below the conduction-band bottom. (−1/−3) isn't settled, and came out 2.68 eV above the valence-band top and 0.41 eV below the conduction-band bottom. It takes more than one electron at once, but there the charge −2 lies 0.07 eV higher, so near that a negative U isn't shown.", "Counting from the valence-band top, the study from r²SCAN+rVV10's energies, in HSE06's gap of 2.4 eV, has (+1/0) at 0.61 eV; (0/−1) at 1.29 eV; (−1/−3) at 1.67 eV. That puts (+1/0) 1.80 eV, (0/−1) 1.12 eV and (−1/−3) 0.74 eV below HSE06's conduction-band bottom. Not all of that study's levels are settled.", "At a charge of −1, it has 1 S at 2.33 Å and 1 Cu at 2.37 Å, where S had 1 S at 2.15 Å and 1 Cu at 2.26 Å. At a charge of 0, with one unpaired electron and 57% of the atoms' spin on one As, it has 1 S at 2.25 Å and 1 Cu at 2.31 Å, where S had 1 S at 2.15 Å and 1 Cu at 2.26 Å. At a charge of −3, it has 1 S at 2.33 Å and 1 Cu at 2.36 Å, where S had 1 S at 2.15 Å and 1 Cu at 2.26 Å. At a charge of +1, with two unpaired electrons and 44% of the atoms' spin on one As, it has 1 S at 2.19 Å and 1 Cu at 2.35 Å, where S had 1 S at 2.15 Å and 1 Cu at 2.26 Å.", "At a charge of −2, DD-RSH-CAM leaves a force of 0.9 eV/Å, net of any in the perfect cell, on an atom of a localised state that misses being stable by 0.07 eV, so that state might gain up to some tenths of an eV by relaxing.", "Not every starting structure settled in the search for a distortion that traps a hole at a charge of −3, so a lower state at a charge of −2 may have been missed."]}, "run_times": {"this_property": ["Our DFT code, r²SCAN DFPT permittivity and Born charges with their ground state (19 atoms, 36 k-points, further k-points of its own for the field's response): 53 s on 16 vCPUs (AMD EPYC).", "Our DFT code, RPA@r²SCAN dielectric matrix at one q-point with its ground state (19 atoms, 3 k-points, 2,083 empty bands, 150 eV screening cutoff): 2.4 min on 16 vCPUs (Intel Xeon).", "Our DFT code, DD-RSH-CAM single point (19 atoms, 3×3×3 k-mesh): 5.9 min on 16 vCPUs (Intel Xeon).", "Our DFT code, DD-RSH-CAM's screened stand-in single point with band energies (19 atoms, 3×3×3 k-mesh, bands at 3 k-points): 12 min on 16 vCPUs (Intel Xeon).", "Our DFT code, r²SCAN single point (19 atoms, 3×3×3 k-mesh): 12 s on 4 vCPUs (AMD EPYC).", "Our DFT code, r²SCAN single point (19 atoms, 100 k-points): 11 s on 16 vCPUs (AMD EPYC).", "Our DFT code, r²SCAN single point with band energies, 3 runs (19 atoms, 3×3×3 k-mesh): from 11 s (bands at 17 k-points) to 16 s (bands at 68 k-points) on 16 vCPUs (AMD EPYC), summing to 41 s.", "Our DFT code, HSE06 single point with band energies (19 atoms, 3×3×3 k-mesh, bands at 3 k-points): 3.1 min on 16 vCPUs (AMD EPYC).", "Our DFT code, r²SCAN single point with band energies (19 atoms, 36 k-points, bands at 4 k-points): 32 s on 4 vCPUs (Intel Xeon).", "Our DFT code, r²SCAN DFPT Γ-point phonons, permittivity and Born charges with their ground state (19 atoms, 36 k-points, further k-points of its own for the field's response): 64 s on 16 vCPUs (AMD EPYC).", "pydefect, finite-size charge corrections, 45 runs: 2 to 4 s each on 4 vCPUs (AMD EPYC), summing to 1.8 min.", "Its runs, timed or not, include those on the perfect crystal, and the semilocal search for the defect's structures."]}}